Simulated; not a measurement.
{"series": "Ions by the loss of H from the methyl radicals CH2X, in the gas", "what_changes": "the group X", "about": "These values are gathered from the members' own records, and the series may have further members that aren't given here. A pair of members is compared in the methods that have both. The methods disagree on it if two put it in opposite orders, each by more than any stated margin, and it's otherwise too close to tell if one is within that margin. Signs are counted likewise. A percentage is null where the mean size is within the margin. Agreement between methods doesn't show that they're right.", "quantities": [{"quantity": "the threshold at 0 K of dissociative attachment, with the electron on what is lost, in eV", "methods_and_checks": ["A threshold is the least energy that an electron has to bring for the parts at rest, with no barrier or resonance calculated, and a negative one means that the step gives out energy. Single points in PySCF, in a triple-zeta basis with diffuse functions (quadruple zeta for CCSD(T)), on ωB97X-D3(BJ) structures, with a shared spin–orbit shift and, unless the value is vertical, zero-point energy. A member may never have been made. Each ion has the lowest form that any start reached. Other isomers weren't searched for, and may lie lower. Thresholds of attachment aren't checked against measurements."], "members": [{"member": "e⁻ + CH3 → CH2 + H⁻", "ωB97M-V": 3.95, "PBE0-D3(BJ)": 4.04, "r²SCAN-D4": 3.94, "B2GP-PLYP-D3(BJ)": 4.16, "CCSD(T)": 3.98}, {"member": "e⁻ + C2H5 → C2H4 + H⁻", "ωB97M-V": 0.77, "PBE0-D3(BJ)": 1.08, "r²SCAN-D4": 1.08, "B2GP-PLYP-D3(BJ)": 1.02, "CCSD(T)": 0.77}, {"member": "e⁻ + C2H5 → CH3CH + H⁻", "note": "The singlet of CH3CH lies too close to its triplet to be sure of its spin.", "ωB97M-V": 3.83, "PBE0-D3(BJ)": 3.9, "r²SCAN-D4": 3.77, "B2GP-PLYP-D3(BJ)": 4.03, "CCSD(T)": 3.85}, {"member": "e⁻ + CH2CN → CHCN + H⁻", "note": "In the reference determinant of B2GP-PLYP-D3(BJ), CHCN is a mixture of spins (⟨S²⟩ is 2.18, against 2.00 for a pure triplet), which makes B2GP-PLYP-D3(BJ) less sure.", "ωB97M-V": 3.63, "PBE0-D3(BJ)": 3.68, "r²SCAN-D4": 3.53, "B2GP-PLYP-D3(BJ)": 3.94, "CCSD(T)": 3.72}, {"member": "e⁻ + CH2CHO → CH2=C=O + H⁻", "ωB97M-V": 0.72, "PBE0-D3(BJ)": 0.96, "r²SCAN-D4": 0.91, "B2GP-PLYP-D3(BJ)": 0.91, "CCSD(T)": 0.8}, {"member": "e⁻ + CH2CHO → CHCHO + H⁻", "note": "One start of CHCHO rearranged or fell apart, and ended 3.1 eV lower in the search's def2-SVP. The values are for the intact form.", "ωB97M-V": 3.94, "PBE0-D3(BJ)": 4.0, "r²SCAN-D4": 3.86, "B2GP-PLYP-D3(BJ)": 4.14, "CCSD(T)": 3.96}, {"member": "e⁻ + CH2NH2 → CH2=NH + H⁻", "ωB97M-V": 0.86, "PBE0-D3(BJ)": 1.16, "r²SCAN-D4": 1.12, "B2GP-PLYP-D3(BJ)": 1.08, "CCSD(T)": 0.82}, {"member": "e⁻ + CH2NH2 → NH2CH + H⁻", "ωB97M-V": 2.31, "PBE0-D3(BJ)": 2.67, "r²SCAN-D4": 2.66, "B2GP-PLYP-D3(BJ)": 2.63, "CCSD(T)": 2.36}, {"member": "e⁻ + CH2NHMe → CH3NHCH + H⁻", "ωB97M-V": 2.2, "PBE0-D3(BJ)": 2.55, "r²SCAN-D4": 2.52, "B2GP-PLYP-D3(BJ)": 2.5, "CCSD(T)": 2.24}, {"member": "e⁻ + CH2NHMe → MeN=CH2 + H⁻", "ωB97M-V": 0.75, "PBE0-D3(BJ)": 1.03, "r²SCAN-D4": 0.97, "B2GP-PLYP-D3(BJ)": 0.95, "CCSD(T)": 0.71}, {"member": "e⁻ + CH2NMe2 → CH3N(CH)CH3 + H⁻", "ωB97M-V": 2.21, "PBE0-D3(BJ)": 2.55, "r²SCAN-D4": 2.52, "B2GP-PLYP-D3(BJ)": 2.5, "CCSD(T)": 2.23}, {"member": "e⁻ + CH2OH → HCHO + H⁻", "ωB97M-V": 0.49, "PBE0-D3(BJ)": 0.77, "r²SCAN-D4": 0.74, "B2GP-PLYP-D3(BJ)": 0.69, "CCSD(T)": 0.49}, {"member": "e⁻ + CH2OH → HOCH + H⁻", "ωB97M-V": 2.68, "PBE0-D3(BJ)": 3.08, "r²SCAN-D4": 3.1, "B2GP-PLYP-D3(BJ)": 3.03, "CCSD(T)": 2.74}, {"member": "e⁻ + CH2OMe → CH3OCH + H⁻", "ωB97M-V": 2.62, "PBE0-D3(BJ)": 3.01, "r²SCAN-D4": 3.01, "B2GP-PLYP-D3(BJ)": 2.95, "CCSD(T)": 2.67}, {"member": "e⁻ + CH2F → CHF + H⁻", "ωB97M-V": 3.22, "PBE0-D3(BJ)": 3.66, "r²SCAN-D4": 3.57, "B2GP-PLYP-D3(BJ)": 3.6, "CCSD(T)": 3.27}, {"member": "e⁻ + CH2SiH3 → SiH2CH2 + H⁻", "ωB97M-V": 1.62, "PBE0-D3(BJ)": 1.84, "r²SCAN-D4": 1.84, "B2GP-PLYP-D3(BJ)": 1.85, "CCSD(T)": 1.62}, {"member": "e⁻ + CH2SiH3 → SiH3CH + H⁻", "ωB97M-V": 3.62, "PBE0-D3(BJ)": 3.74, "r²SCAN-D4": 3.64, "B2GP-PLYP-D3(BJ)": 3.85, "CCSD(T)": 3.67}, {"member": "e⁻ + CH2SiMe3 → CH3Si(CH)(CH3)2 + H⁻", "ωB97M-V": 3.59, "PBE0-D3(BJ)": 3.71, "r²SCAN-D4": 3.61, "B2GP-PLYP-D3(BJ)": 3.82, "CCSD(T)": 3.64}, {"member": "e⁻ + CH2SH → H2CS + H⁻", "ωB97M-V": 1.12, "PBE0-D3(BJ)": 1.42, "r²SCAN-D4": 1.41, "B2GP-PLYP-D3(BJ)": 1.31, "CCSD(T)": 1.09}, {"member": "e⁻ + CH2SH → HSCH + H⁻", "ωB97M-V": 2.95, "PBE0-D3(BJ)": 3.28, "r²SCAN-D4": 3.24, "B2GP-PLYP-D3(BJ)": 3.25, "CCSD(T)": 2.98}, {"member": "e⁻ + CH2Cl → CHCl + H⁻", "note": "The methods disagree on the spin of CHCl: the triplet is lower in PBE0-D3(BJ), by up to 0.04 eV. The relaxed CHCl is taken as the singlet in every method. In the reference determinant of CCSD(T), CHCl is a mixture of spins (⟨S²⟩ is 0.42, against 0.00 for a pure singlet), which makes CCSD(T) less sure.", "ωB97M-V": 3.53, "PBE0-D3(BJ)": 3.92, "r²SCAN-D4": 3.73, "B2GP-PLYP-D3(BJ)": 3.88, "CCSD(T)": 3.61}], "agreement": {"margin": 0.05, "all methods": {"on_each_member's_sign": {"agree": 21, "disagree": 0}, "on_each_pair's_order": {"agree": 194, "disagree": 6, "too_close_to_tell": 10}}, "PBE0-D3(BJ) against ωB97M-V": {"on_each_member's_sign": {"agree": 21, "disagree": 0}, "on_each_pair's_order": {"agree": 196, "disagree": 3, "too_close_to_tell": 11}, "mean_difference": 0.259, "mean_absolute_difference_as_percent_of_the_mean_size": 10.7, "mean_absolute_difference_in_changes_between_members_as_percent_of_their_mean_size": 10.0}, "r²SCAN-D4 against ωB97M-V": {"on_each_member's_sign": {"agree": 21, "disagree": 0}, "on_each_pair's_order": {"agree": 195, "disagree": 3, "too_close_to_tell": 12}, "mean_difference": 0.198, "mean_absolute_difference_as_percent_of_the_mean_size": 9.2, "mean_absolute_difference_in_changes_between_members_as_percent_of_their_mean_size": 13.0}, "B2GP-PLYP-D3(BJ) against ωB97M-V": {"on_each_member's_sign": {"agree": 21, "disagree": 0}, "on_each_pair's_order": {"agree": 200, "disagree": 1, "too_close_to_tell": 9}, "mean_difference": 0.261, "mean_absolute_difference_as_percent_of_the_mean_size": 10.8, "mean_absolute_difference_in_changes_between_members_as_percent_of_their_mean_size": 5.0}, "CCSD(T) against ωB97M-V": {"on_each_member's_sign": {"agree": 21, "disagree": 0}, "on_each_pair's_order": {"agree": 199, "disagree": 0, "too_close_to_tell": 11}, "mean_difference": 0.029, "mean_absolute_difference_as_percent_of_the_mean_size": 1.6, "mean_absolute_difference_in_changes_between_members_as_percent_of_their_mean_size": 3.0}}}, {"quantity": "the threshold at 0 K of dissociative ionisation, in eV", "methods_and_checks": ["A threshold is the least energy that an electron has to bring for the parts at rest, with no barrier or resonance calculated, and a negative one means that the step gives out energy. Single points in PySCF, in a triple-zeta basis with diffuse functions (quadruple zeta for CCSD(T)), on ωB97X-D3(BJ) structures, with a shared spin–orbit shift and, unless the value is vertical, zero-point energy. A member may never have been made. Each ion has the lowest form that any start reached. Other isomers weren't searched for, and may lie lower. The check that follows covers only the members that are marked as within it. On 16 measured thresholds of dissociative ionisation (of halomethanes, three hydrides and three carbonyls), ωB97M-V is off by a mean of 0.25 eV (2.1%), which passes the limit of 3% that was set beforehand, as do its trends."], "members": [{"member": "e⁻ + CH3 → CH2⁺ + H + 2 e⁻", "ωB97M-V": 14.99, "PBE0-D3(BJ)": 15.1, "r²SCAN-D4": 15.22, "B2GP-PLYP-D3(BJ)": 14.92, "CCSD(T)": 15.04}, {"member": "e⁻ + C2H5 → C2H4⁺ + H + 2 e⁻", "ωB97M-V": 11.77, "PBE0-D3(BJ)": 11.87, "r²SCAN-D4": 11.93, "B2GP-PLYP-D3(BJ)": 11.8, "CCSD(T)": 11.96}, {"member": "e⁻ + C2H5 → CH3CH⁺ (rearranged) + H + 2 e⁻", "note": "CH3CH⁺ has 1 stretched or broken C–H bond (2.17 Å) and 1 new C–H contact at a bonding distance (1.09 Å). So this value isn't comparable with an intact ion's.", "ωB97M-V": 11.77, "PBE0-D3(BJ)": 11.87, "r²SCAN-D4": 11.93, "B2GP-PLYP-D3(BJ)": 11.8, "CCSD(T)": 11.96}, {"member": "e⁻ + CH2CN → CHCN⁺ + H + 2 e⁻", "note": "In the reference determinant of B2GP-PLYP-D3(BJ), CHCN⁺ is a mixture of spins (⟨S²⟩ is 0.98, against 0.75 for a pure doublet), which makes B2GP-PLYP-D3(BJ) less sure.", "ωB97M-V": 15.01, "PBE0-D3(BJ)": 15.04, "r²SCAN-D4": 14.99, "B2GP-PLYP-D3(BJ)": 15.12, "CCSD(T)": 15.01}, {"member": "e⁻ + CH2CHO → CH2=C=O⁺ + H + 2 e⁻", "ωB97M-V": 11.03, "PBE0-D3(BJ)": 11.08, "r²SCAN-D4": 11.04, "B2GP-PLYP-D3(BJ)": 10.92, "CCSD(T)": 11.08}, {"member": "e⁻ + CH2CHO → CHCHO⁺ (rearranged) + H + 2 e⁻", "note": "CHCHO⁺ has 1 stretched or broken C–H bond (2.13 Å) and 1 new C–H contact at a bonding distance (1.09 Å). So this value isn't comparable with an intact ion's.", "ωB97M-V": 11.03, "PBE0-D3(BJ)": 11.08, "r²SCAN-D4": 11.04, "B2GP-PLYP-D3(BJ)": 10.92, "CCSD(T)": 11.08}, {"member": "e⁻ + CH2NH2 → CH2=NH⁺ + H + 2 e⁻", "ωB97M-V": 11.43, "PBE0-D3(BJ)": 11.44, "r²SCAN-D4": 11.41, "B2GP-PLYP-D3(BJ)": 11.41, "CCSD(T)": 11.45}, {"member": "e⁻ + CH2NH2 → NH2CH⁺ + H + 2 e⁻", "ωB97M-V": 11.3, "PBE0-D3(BJ)": 11.29, "r²SCAN-D4": 11.28, "B2GP-PLYP-D3(BJ)": 11.22, "CCSD(T)": 11.28}, {"member": "e⁻ + CH2NHMe → CH3NHCH⁺ + H + 2 e⁻", "ωB97M-V": 10.84, "PBE0-D3(BJ)": 10.81, "r²SCAN-D4": 10.78, "B2GP-PLYP-D3(BJ)": 10.73, "CCSD(T)": 10.79}, {"member": "e⁻ + CH2NHMe → MeN=CH2⁺ + H + 2 e⁻", "ωB97M-V": 10.49, "PBE0-D3(BJ)": 10.43, "r²SCAN-D4": 10.38, "B2GP-PLYP-D3(BJ)": 10.45, "CCSD(T)": 10.53}, {"member": "e⁻ + CH2NMe2 → CH3N(CH)CH3⁺ + H + 2 e⁻", "ωB97M-V": 10.5, "PBE0-D3(BJ)": 10.46, "r²SCAN-D4": 10.42, "B2GP-PLYP-D3(BJ)": 10.38, "CCSD(T)": 10.43}, {"member": "e⁻ + CH2OH → HCHO⁺ + H + 2 e⁻", "ωB97M-V": 11.99, "PBE0-D3(BJ)": 12.02, "r²SCAN-D4": 12.01, "B2GP-PLYP-D3(BJ)": 12.04, "CCSD(T)": 12.06}, {"member": "e⁻ + CH2OH → HOCH⁺ + H + 2 e⁻", "ωB97M-V": 12.3, "PBE0-D3(BJ)": 12.33, "r²SCAN-D4": 12.36, "B2GP-PLYP-D3(BJ)": 12.25, "CCSD(T)": 12.34}, {"member": "e⁻ + CH2OMe → CH3OCH⁺ + H + 2 e⁻", "ωB97M-V": 11.63, "PBE0-D3(BJ)": 11.67, "r²SCAN-D4": 11.68, "B2GP-PLYP-D3(BJ)": 11.54, "CCSD(T)": 11.65}, {"member": "e⁻ + CH2SiH3 → SiH2CH2⁺ + H + 2 e⁻", "B2GP-PLYP-D3(BJ)": 10.95}, {"member": "e⁻ + CH2SiH3 → SiH3CH⁺ (rearranged) + H + 2 e⁻", "note": "SiH3CH⁺ has 1 stretched or broken Si–H bond (2.54 Å) and 1 new C–H contact at a bonding distance (1.09 Å). So this value isn't comparable with an intact ion's.", "B2GP-PLYP-D3(BJ)": 10.95}, {"member": "e⁻ + CH2SiMe3 → CH3Si(CH)(CH3)2⁺ (rearranged) + H + 2 e⁻", "note": "CH3Si(CH)(CH3)2⁺ has 1 stretched or broken Si–C bond (2.93 Å) and 1 new C–C contact at a bonding distance (1.48 Å). So this value isn't comparable with an intact ion's.", "ωB97M-V": 10.06, "PBE0-D3(BJ)": 9.96, "r²SCAN-D4": 10.07, "B2GP-PLYP-D3(BJ)": 10.05, "CCSD(T)": 10.27}, {"member": "e⁻ + CH2SH → H2CS⁺ + H + 2 e⁻", "ωB97M-V": 11.14, "PBE0-D3(BJ)": 11.2, "r²SCAN-D4": 11.23, "B2GP-PLYP-D3(BJ)": 11.06, "CCSD(T)": 11.14}, {"member": "e⁻ + CH2SH → HSCH⁺ + H + 2 e⁻", "ωB97M-V": 12.37, "PBE0-D3(BJ)": 12.4, "r²SCAN-D4": 12.38, "B2GP-PLYP-D3(BJ)": 12.32, "CCSD(T)": 12.37}, {"member": "e⁻ + CH2Cl → CHCl⁺ + H + 2 e⁻", "ωB97M-V": 13.44, "PBE0-D3(BJ)": 13.49, "r²SCAN-D4": 13.5, "B2GP-PLYP-D3(BJ)": 13.39, "CCSD(T)": 13.45}]}, {"quantity": "the threshold at 0 K of dissociative attachment, with the electron on what remains, in eV", "methods_and_checks": ["A threshold is the least energy that an electron has to bring for the parts at rest, with no barrier or resonance calculated, and a negative one means that the step gives out energy. Single points in PySCF, in a triple-zeta basis with diffuse functions (quadruple zeta for CCSD(T)), on ωB97X-D3(BJ) structures, with a shared spin–orbit shift and, unless the value is vertical, zero-point energy. A member may never have been made. Each ion has the lowest form that any start reached. Other isomers weren't searched for, and may lie lower. Thresholds of attachment aren't checked against measurements."], "members": [{"member": "e⁻ + CH3 → CH2⁻ + H", "ωB97M-V": 4.06, "PBE0-D3(BJ)": 4.08, "r²SCAN-D4": 4.09, "B2GP-PLYP-D3(BJ)": 4.11, "CCSD(T)": 4.07}, {"member": "e⁻ + C2H5 → CH3CH⁻ + H", "ωB97M-V": 4.23, "PBE0-D3(BJ)": 4.26, "r²SCAN-D4": 4.24, "B2GP-PLYP-D3(BJ)": 4.27, "CCSD(T)": 4.22}, {"member": "e⁻ + CH2CN → CHCN⁻ + H", "ωB97M-V": 2.43, "PBE0-D3(BJ)": 2.41, "r²SCAN-D4": 2.38, "B2GP-PLYP-D3(BJ)": 2.43, "CCSD(T)": 2.46}, {"member": "e⁻ + CH2CHO → CH2=C=O⁻ + H", "ωB97M-V": 1.83, "PBE0-D3(BJ)": 1.78, "r²SCAN-D4": 1.77, "B2GP-PLYP-D3(BJ)": 1.75, "CCSD(T)": 1.84}, {"member": "e⁻ + CH2CHO → CHCHO⁻ + H", "ωB97M-V": 2.94, "PBE0-D3(BJ)": 2.87, "r²SCAN-D4": 2.81, "B2GP-PLYP-D3(BJ)": 2.86, "CCSD(T)": 2.92}, {"member": "e⁻ + CH2OMe → CH3OCH⁻ + H", "ωB97M-V": 3.73, "PBE0-D3(BJ)": 3.77, "r²SCAN-D4": 3.72, "B2GP-PLYP-D3(BJ)": 3.77, "CCSD(T)": 3.7}, {"member": "e⁻ + CH2SiH3 → SiH2CH2⁻ + H", "ωB97M-V": 2.27, "PBE0-D3(BJ)": 2.15, "r²SCAN-D4": 2.19, "B2GP-PLYP-D3(BJ)": 2.3, "CCSD(T)": 2.25}, {"member": "e⁻ + CH2SiH3 → SiH3CH⁻ + H", "ωB97M-V": 3.25, "PBE0-D3(BJ)": 3.24, "r²SCAN-D4": 3.23, "B2GP-PLYP-D3(BJ)": 3.31, "CCSD(T)": 3.25}, {"member": "e⁻ + CH2SiMe3 → CH3Si(CH)(CH3)2⁻ + H", "ωB97M-V": 3.47, "PBE0-D3(BJ)": 3.5, "r²SCAN-D4": 3.47, "B2GP-PLYP-D3(BJ)": 3.5, "CCSD(T)": 3.43}, {"member": "e⁻ + CH2SH → H2CS⁻ + H", "ωB97M-V": 1.36, "PBE0-D3(BJ)": 1.34, "r²SCAN-D4": 1.37, "B2GP-PLYP-D3(BJ)": 1.32, "CCSD(T)": 1.35}, {"member": "e⁻ + CH2SH → HSCH⁻ + H", "ωB97M-V": 3.34, "PBE0-D3(BJ)": 3.32, "r²SCAN-D4": 3.29, "B2GP-PLYP-D3(BJ)": 3.34, "CCSD(T)": 3.29}, {"member": "e⁻ + CH2Cl → CHCl⁻ + H", "ωB97M-V": 3.13, "PBE0-D3(BJ)": 3.15, "r²SCAN-D4": 3.12, "B2GP-PLYP-D3(BJ)": 3.14, "CCSD(T)": 3.1}], "agreement": {"margin": 0.05, "all methods": {"on_each_member's_sign": {"agree": 12, "disagree": 0}, "on_each_pair's_order": {"agree": 65, "disagree": 0, "too_close_to_tell": 1}}, "PBE0-D3(BJ) against ωB97M-V": {"on_each_member's_sign": {"agree": 12, "disagree": 0}, "on_each_pair's_order": {"agree": 66, "disagree": 0}, "mean_difference": -0.0142, "mean_absolute_difference_as_percent_of_the_mean_size": 1.2, "mean_absolute_difference_in_changes_between_members_as_percent_of_their_mean_size": 5.2}, "r²SCAN-D4 against ωB97M-V": {"on_each_member's_sign": {"agree": 12, "disagree": 0}, "on_each_pair's_order": {"agree": 66, "disagree": 0}, "mean_difference": -0.03, "mean_absolute_difference_as_percent_of_the_mean_size": 1.3, "mean_absolute_difference_in_changes_between_members_as_percent_of_their_mean_size": 5.0}, "B2GP-PLYP-D3(BJ) against ωB97M-V": {"on_each_member's_sign": {"agree": 12, "disagree": 0}, "on_each_pair's_order": {"agree": 65, "disagree": 0, "too_close_to_tell": 1}, "mean_difference": 0.005, "mean_absolute_difference_as_percent_of_the_mean_size": 1.3, "mean_absolute_difference_in_changes_between_members_as_percent_of_their_mean_size": 5.2}, "CCSD(T) against ωB97M-V": {"on_each_member's_sign": {"agree": 12, "disagree": 0}, "on_each_pair's_order": {"agree": 65, "disagree": 0, "too_close_to_tell": 1}, "mean_difference": -0.0133, "mean_absolute_difference_as_percent_of_the_mean_size": 0.7, "mean_absolute_difference_in_changes_between_members_as_percent_of_their_mean_size": 2.6}}}]}